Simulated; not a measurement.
{"material": "amorphous SiO₂/largely crystalline HfO₂ with an oxide layer of 75% Sn and 25% Nd", "family": "dipole layers between amorphous silica and largely crystalline hafnia", "design": {"dopant": "Sn", "codopant": "Nd", "share": 25}, "added_cations_1e14_per_cm2": {"Nd": 1.81, "Sn": 5.44}, "method": "Learned potentials made this structure. NEP89 quenched the two films, and PET-MAD relaxed them, and then, with every mass set to 25 u, melted the middle of the stack at 5000 K, held it at 3200 K for 4.5 ps, cooled it to 1400 K in 9 ps and then to 100 K, and relaxed it. r²SCAN in our DFT code at 500 eV (PAW, Γ point, dipole correction) then relaxed it for up to 12 steps, towards 0.12 eV/Å. Atoms tagged 0 stayed where the potentials put them, and those tagged 2 moved as one body. The undoped stacks' and crystalline oxides' values were calculated beforehand in our DFT code, with the same PAW files. A threshold shift is the vacuum step of a blank, which is the same stack with a layer of HfO₂, less this stack's. The learned potential is poor for open 4f shells, so it melted La in place of Nd, and only the DFT relaxation tells the two apart. There Nd is trivalent, with its 4f electrons held in the core, so their levels are left out of the gap.", "check_against_measurements": "This method missed its check: for six elements, differences between mean shifts were 0.32 V off, where 0.25 was allowed and predicting no change gives 0.44. That supports a large change's direction, and not its size. The other quantities are unchecked. No measured shift was compared for Nd. No measured shift was compared for Sn.", "limits": "There is no silicon channel, gate metal or fixed charge, and the layer was put at the interface by hand. The potentials have no explicit long-range electrostatics. PET-MAD's energies favour large dipoles more than r²SCAN's do, so it probably exaggerates differences between layers. The slab's free faces can set its gap. The melt's height is fixed by an assumed volume for each oxide, which the added thickness mostly repeats.", "note": "This is one small glass. Its step scatters from glass to glass by 0.6 to 1.2 V, depending on the layer, so only the mean of many is a prediction. A state's shares are as our DFT code divides it among the atoms, and another division would give other shares.", "caution": "Some of these results are doubtful; see the notes after them.", "zero_of_the_shifts": "The blank only adds HfO₂ to HfO₂, which should shift nothing, yet its vacuum step lies 0.26 ± 0.05 V from that of the stack with no layer, for an unknown cause. So the zero of these shifts is unsure by about that much, and those from the blank were mostly more negative than the measured ones. This layer's mean shift is negative from the blank and positive from the stack with no layer, so the calculation doesn't show which way it moves a threshold.", "threshold_shift_of_all_cells_V": {"mean": -0.174, "standard_error": 0.07, "cells": 122, "mean_from_the_stack_with_no_layer": 0.072}, "r2SCAN": {"vacuum_step_hafnia_less_silica_eV": -1.924, "slab_gap_eV": 2.848, "highest_filled_state_shares": {"O": 0.96, "Si": 0.0, "Hf": 0.02, "Sn": 0.0, "Nd": 0.01}, "lowest_empty_state_shares": {"O": 0.61, "Si": 0.01, "Hf": 0.06, "Sn": 0.32, "Nd": 0.01}, "threshold_shift_V": 0.0, "largest_force_left_eV_per_angstrom": 0.114, "dopants": {"Nd": {"effective_coordination_number": 5.05, "oxygen_bond_angstrom": 2.369, "share_of_its_oxygens_on_Si": 0.09, "share_of_its_oxygens_on_Hf": 1.0}, "Sn": {"effective_coordination_number": 5.31, "oxygen_bond_angstrom": 2.051, "share_of_its_oxygens_on_Si": 0.04, "share_of_its_oxygens_on_Hf": 0.88}}, "Si_O_Si_bridges": 46, "oxygens_on_one_Si": 4, "O_O_bonds": 0}, "structure_from_the_learned_potentials": {"cell_angstrom": [10.5, 10.5, 29.0], "elements": "O O O O O Si O Si O O O O Si O Si O Si O Si O O O O Si O Si Si Si O Si O O O Si O Si Si O Si Si O O Si O O Si O Si O O O O O O O Si Si O O O O Si O O O O O O Si O O Si O O O O Hf O Hf Hf Hf Hf O O O O O O O Hf O O O O O O Hf O Hf Hf O O O O O O Hf O O O O Hf O Hf O O O Hf O Hf O O O O Hf O O O O O Hf Hf Hf O O Hf Hf O O Hf O Hf Hf Hf Sn O O O O O Sn O Sn O Sn O O O O O O Nd Sn O Nd O Sn", "tags": "11101000101010011001111111101001000111111101001000110011101000000100001011211122222121222121112122121111212211212121222222112212221211111211211211111111111111111111111", "positions_angstrom": [[4.293, 1.605, 10.417], [2.586, 7.72, 9.746], [5.938, 4.322, 15.82], [7.817, 4.798, 7.834], [0.057, 4.218, 11.992], [1.522, 1.25, 6.084], [5.402, 3.393, 7.577], [4.64, 0.647, 6.215], [5.96, 10.471, 12.478], [2.52, 8.545, 5.264], [4.107, 4.628, 9.618], [1.077, 5.396, 6.564], [4.513, 0.405, 9.33], [9.558, 6.74, 7.796], [8.636, 4.002, 6.678], [9.627, 0.942, 9.32], [3.043, 7.671, 11.313], [3.071, 0.876, 5.97], [10.462, 2.067, 8.437], [4.396, 8.455, 11.661], [1.945, 8.462, 12.2], [7.583, 6.745, 9.573], [3.798, 1.413, 13.126], [9.774, 5.51, 11.388], [0.146, 1.554, 11.708], [0.332, 8.364, 12.194], [5.754, 9.274, 11.424], [1.106, 8.886, 5.981], [3.194, 3.169, 15.217], [4.436, 5.568, 5.582], [0.708, 10.421, 5.521], [0.637, 3.0, 9.593], [4.964, 9.688, 5.581], [10.241, 6.297, 6.376], [1.336, 2.779, 5.478], [7.372, 0.624, 12.95], [4.423, 5.067, 11.15], [8.172, 0.847, 11.538], [3.794, 2.333, 11.818], [9.635, 0.548, 10.93], [3.245, 6.084, 11.654], [9.59, 5.12, 9.83], [2.011, 4.146, 6.11], [10.135, 9.524, 11.271], [1.316, 8.785, 7.608], [4.153, 4.334, 8.062], [2.319, 2.957, 11.583], [5.995, 3.208, 6.053], [0.04, 7.7, 5.598], [4.352, 5.691, 7.203], [0.077, 6.893, 11.557], [9.266, 2.009, 16.416], [7.597, 3.036, 5.947], [9.241, 5.176, 5.709], [3.046, 10.199, 9.186], [0.781, 2.954, 11.201], [7.157, 6.682, 11.142], [9.753, 3.099, 7.419], [6.993, 8.228, 11.578], [5.626, 4.54, 5.188], [3.855, 8.33, 7.502], [4.02, 8.399, 5.873], [4.667, 7.1, 5.136], [5.421, 1.825, 5.449], [1.115, 1.322, 7.629], [5.641, 9.903, 9.93], [2.792, 3.655, 7.464], [5.012, 0.698, 7.799], [2.661, 8.774, 8.525], [3.067, 4.83, 5.068], [4.653, 3.715, 12.004], [8.626, 5.834, 8.764], [4.53, 5.137, 18.292], [7.299, 2.784, 17.989], [2.249, 2.041, 23.93], [5.625, 1.605, 16.265], [3.986, 9.298, 19.884], [5.751, 8.269, 20.232], [7.499, 8.439, 23.503], [2.247, 5.852, 22.408], [0.498, 8.44, 23.506], [0.499, 3.188, 23.505], [7.499, 6.966, 22.115], [9.225, 0.332, 20.238], [0.498, 9.69, 21.921], [0.412, 8.047, 18.149], [0.499, 1.717, 22.116], [5.75, 7.294, 23.929], [0.499, 4.44, 21.923], [5.825, 6.796, 18.783], [9.246, 9.733, 23.877], [2.479, 8.038, 16.572], [4.007, 7.698, 18.514], [2.257, 5.554, 20.062], [9.247, 2.041, 23.929], [9.25, 3.018, 19.728], [3.999, 8.439, 23.507], [7.497, 1.716, 22.115], [8.64, 8.427, 14.766], [5.748, 5.852, 22.407], [7.202, 7.124, 14.404], [5.759, 2.956, 19.984], [5.823, 5.494, 20.348], [4.43, 10.206, 18.041], [2.248, 7.292, 23.932], [9.265, 8.3, 20.058], [5.747, 0.603, 22.405], [9.248, 7.292, 23.931], [5.664, 0.31, 20.23], [2.235, 3.001, 20.043], [3.996, 4.438, 21.924], [0.45, 9.408, 19.812], [7.498, 9.69, 21.92], [2.066, 6.83, 18.286], [3.996, 9.689, 21.922], [2.369, 0.95, 16.483], [2.246, 9.734, 23.88], [2.248, 0.604, 22.406], [0.499, 6.967, 22.116], [9.248, 0.604, 22.404], [5.748, 2.043, 23.93], [5.748, 4.484, 23.882], [7.433, 7.999, 18.396], [5.599, 7.081, 16.638], [7.498, 3.188, 23.506], [3.998, 1.716, 22.117], [9.25, 9.457, 16.288], [3.998, 6.965, 22.119], [7.496, 4.439, 21.922], [2.245, 4.483, 23.882], [7.475, 4.112, 19.726], [9.248, 5.853, 22.407], [7.487, 9.431, 19.848], [0.412, 0.307, 18.274], [7.452, 5.482, 18.176], [2.15, 1.568, 18.454], [4.02, 4.016, 19.891], [9.248, 4.482, 23.879], [2.36, 0.32, 20.11], [7.417, 2.643, 15.727], [5.749, 9.734, 23.879], [0.518, 4.194, 19.778], [9.175, 6.894, 18.497], [3.998, 3.188, 23.507], [9.134, 1.464, 18.367], [9.036, 6.77, 16.4], [9.191, 5.544, 20.221], [8.293, 5.851, 11.974], [3.955, 2.615, 18.147], [4.196, 9.803, 14.994], [5.733, 1.431, 18.411], [5.782, 5.896, 11.25], [7.249, 5.883, 15.908], [7.458, 0.261, 18.296], [3.931, 1.284, 15.113], [7.202, 1.94, 13.876], [2.365, 5.324, 16.784], [0.731, 2.942, 18.052], [10.402, 8.408, 13.767], [2.148, 8.293, 19.958], [0.267, 5.483, 18.201], [0.881, 9.63, 16.037], [4.065, 4.276, 16.557], [8.488, 4.324, 15.424], [0.27, 4.161, 16.16], [8.126, 10.028, 13.822], [4.358, 8.677, 16.573]]}, "structure_after_r2SCAN": {"cell_angstrom": [10.5, 10.5, 29.0], "elements": "O O O O O Si O Si O O O O Si O Si O Si O Si O O O O Si O Si Si Si O Si O O O Si O Si Si O Si Si O O Si O O Si O Si O O O O O O O Si Si O O O O Si O O O O O O Si O O Si O O O O Hf O Hf Hf Hf Hf O O O O O O O Hf O O O O O O Hf O Hf Hf O O O O O O Hf O O O O Hf O Hf O O O Hf O Hf O O O O Hf O O O O O Hf Hf Hf O O Hf Hf O O Hf O Hf Hf Hf Sn O O O O O Sn O Sn O Sn O O O O O O Nd Sn O Nd O Sn", "tags": "11101000101010011001111111101001000111111101001000110011101000000100001011211122222121222121112122121111212211212121222222112212221211111211211211111111111111111111111", "positions_angstrom": [[4.262, 1.672, 10.298], [2.575, 7.714, 9.743], [5.844, 4.262, 15.428], [7.817, 4.798, 7.834], [-0.015, 4.174, 12.005], [1.522, 1.25, 6.084], [5.402, 3.393, 7.577], [4.64, 0.647, 6.215], [5.917, 10.453, 12.402], [2.52, 8.545, 5.264], [4.09, 4.63, 9.619], [1.077, 5.396, 6.564], [4.477, 0.407, 9.298], [9.558, 6.74, 7.796], [8.636, 4.002, 6.678], [9.645, 0.904, 9.259], [3.015, 7.635, 11.309], [3.071, 0.876, 5.97], [10.462, 2.067, 8.437], [4.371, 8.396, 11.672], [1.907, 8.426, 12.192], [7.567, 6.715, 9.58], [3.692, 1.255, 12.893], [9.727, 5.474, 11.383], [0.07, 1.516, 11.69], [0.296, 8.339, 12.142], [5.704, 9.235, 11.383], [1.106, 8.886, 5.981], [3.069, 3.009, 14.928], [4.436, 5.568, 5.582], [0.708, 10.421, 5.521], [0.597, 2.997, 9.604], [4.964, 9.688, 5.581], [10.241, 6.297, 6.376], [1.336, 2.779, 5.478], [7.328, 0.656, 12.753], [4.388, 5.048, 11.155], [8.104, 0.783, 11.327], [3.732, 2.32, 11.712], [9.608, 0.498, 10.845], [3.198, 6.049, 11.664], [9.58, 5.104, 9.826], [2.011, 4.146, 6.11], [10.118, 9.482, 11.198], [1.316, 8.785, 7.608], [4.153, 4.334, 8.062], [2.254, 2.96, 11.567], [5.995, 3.208, 6.053], [0.04, 7.7, 5.598], [4.352, 5.691, 7.203], [0.04, 6.85, 11.567], [9.209, 1.989, 16.07], [7.597, 3.036, 5.947], [9.241, 5.176, 5.709], [3.007, 10.209, 9.179], [0.716, 2.921, 11.204], [7.12, 6.663, 11.141], [9.753, 3.099, 7.419], [6.972, 8.226, 11.517], [5.626, 4.54, 5.188], [3.855, 8.33, 7.502], [4.02, 8.399, 5.873], [4.667, 7.1, 5.136], [5.421, 1.825, 5.449], [1.115, 1.322, 7.629], [5.559, 9.864, 9.899], [2.792, 3.655, 7.464], [5.012, 0.698, 7.799], [2.661, 8.774, 8.525], [3.067, 4.83, 5.068], [4.591, 3.683, 11.996], [8.626, 5.834, 8.764], [4.422, 5.001, 17.903], [7.201, 2.674, 17.626], [2.164, 1.902, 23.532], [5.572, 1.528, 15.917], [3.894, 9.161, 19.501], [5.652, 8.129, 19.851], [7.413, 8.3, 23.105], [2.162, 5.713, 22.01], [0.413, 8.301, 23.108], [0.413, 3.049, 23.108], [7.413, 6.826, 21.717], [9.129, 0.203, 19.837], [0.412, 9.551, 21.523], [0.335, 7.946, 17.754], [0.414, 1.578, 21.718], [5.664, 7.155, 23.532], [0.414, 4.301, 21.525], [5.726, 6.658, 18.404], [9.161, 9.594, 23.479], [2.392, 7.963, 16.188], [3.91, 7.569, 18.124], [2.174, 5.415, 19.633], [9.162, 1.902, 23.531], [9.198, 2.889, 19.266], [3.914, 8.299, 23.109], [7.412, 1.577, 21.717], [8.494, 8.496, 14.614], [5.662, 5.713, 22.01], [7.058, 7.206, 14.112], [5.677, 2.823, 19.613], [5.737, 5.351, 19.95], [4.38, 10.074, 17.676], [2.162, 7.153, 23.534], [9.176, 8.179, 19.664], [5.662, 0.464, 22.007], [9.163, 7.153, 23.533], [5.574, 0.176, 19.852], [2.15, 2.856, 19.703], [3.911, 4.299, 21.526], [0.371, 9.282, 19.428], [7.412, 9.55, 21.522], [1.972, 6.712, 17.872], [3.911, 9.549, 21.524], [2.312, 0.736, 16.142], [2.16, 9.594, 23.482], [2.162, 0.464, 22.008], [0.413, 6.828, 21.718], [9.163, 0.465, 22.006], [5.663, 1.904, 23.532], [5.662, 4.345, 23.484], [7.322, 7.879, 18.016], [5.481, 6.928, 16.276], [7.413, 3.049, 23.108], [3.913, 1.577, 21.719], [9.113, 9.436, 16.168], [3.912, 6.826, 21.721], [7.41, 4.3, 21.524], [2.16, 4.344, 23.485], [7.403, 3.986, 19.328], [9.163, 5.714, 22.009], [7.383, 9.298, 19.459], [0.348, 0.226, 17.916], [7.374, 5.364, 17.787], [2.086, 1.456, 18.095], [3.93, 3.873, 19.503], [9.162, 4.343, 23.481], [2.28, 0.181, 19.731], [7.336, 2.636, 15.408], [5.663, 9.595, 23.481], [0.448, 4.073, 19.368], [9.082, 6.792, 18.111], [3.913, 3.049, 23.109], [9.038, 1.296, 17.96], [8.923, 6.744, 16.03], [9.111, 5.408, 19.826], [8.25, 5.812, 11.967], [3.87, 2.482, 17.779], [4.315, 9.689, 14.668], [5.643, 1.32, 18.049], [5.747, 5.876, 11.273], [7.15, 5.842, 15.5], [7.345, 0.152, 17.926], [3.869, 1.132, 14.851], [7.132, 2.042, 13.537], [2.273, 5.266, 16.337], [0.759, 2.877, 17.64], [10.323, 8.438, 13.702], [2.056, 8.155, 19.576], [0.164, 5.382, 17.789], [0.788, 9.523, 15.781], [3.963, 4.209, 16.146], [8.418, 4.303, 15.078], [0.176, 4.063, 15.804], [8.138, 10.166, 13.697], [4.283, 8.546, 16.21]]}, "notes_on_the_results": {"known_limit": "Where our DFT code holds a lanthanide's 4f shell in the core, it uses pslibrary's PAW files with an added f projector. That projector was set by agreement with VASP, so a repeat in VASP isn't wholly independent. "}, "run_times": ["melt and quench of 2 cells with the learned potential PET-MAD, 64 runs (167 atoms): 2,183 to 5,127 s each on 4 vCPUs (AMD EPYC, Intel Xeon).", "r²SCAN relaxation in our DFT code, 128 runs (167 atoms): 126 to 1,354 s each on 16 vCPUs (AMD EPYC, Intel Xeon).", "HSE06 single point in our DFT code, 3 runs (167 atoms): 932 to 1,155 s each on 16 vCPUs (Intel Xeon)."]}